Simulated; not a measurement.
{"formula": "Mn2Co2Ir2GaAl", "space_group": "P-4m2", "property": "plasma frequency and Fermi velocity", "method": {"name": "r²SCAN", "program": "The DFT code and BoltzTraP2 26.3.1", "known_error": "In our tests on 28 metals, its plasma frequencies missed the measured ones by 13% in the median and were mostly too high, most of all in the magnets Fe and FeSn, at 1.7 and 2.6 times the measured."}, "notes": ["BoltzTraP2 interpolated the bands from 2006 irreducible k-points. The sums over the Fermi surface are at 300 K, without spin–orbit coupling, averaged over magnetic domains. The plasma frequency is Drude's, unscreened. All electrons are taken to have one mean free path λ, which isn't calculated. Correlations that make electrons heavier are left out.", "These are the figures of the magnetic order that is given, and can change much with that order.", "The remaining notes are on the crystal's structure and ground state.", "r²SCAN puts the magnetic metals Cr, Fe and Co too low in energy beside many of their compounds, so one that has been made can seem unstable, most of all where that element is among its competing phases.", "r²SCAN can give a metal moments that are too large, or that the real one lacks, and can choose the wrong order."], "caution": "The crystal's structure or ground state is in some doubt; see the notes after the results.", "structure": {"cell": {"a": 4.194, "c": 5.942}, "sites": [["Mn", "1a", 0, 0, 0], ["Mn", "1c", 0.5, 0.5, 0.5], ["Co", "2g", 0, 0.5, 0.2504], ["Ir", "2g", 0, 0.5, 0.7473], ["Ga", "1b", 0.5, 0.5, 0], ["Al", "1d", 0, 0, 0.5]], "relaxed_in": "r²SCAN", "starting_structure": "a calculated one from the Open Quantum Materials Database"}, "values": {"plasma_frequency_eV": 3.66, "rms_fermi_velocity_1e5_m_per_s": 4.79, "resistivity_times_mean_free_path_1e-16_ohm_m2": 18.1, "lowest_plasma_frequency_eV": 3.48, "highest_plasma_frequency_eV": 3.74, "resistivity_times_mean_free_path_along_best_axis_1e-16_ohm_m2": 17.4, "resistivity_times_mean_free_path_along_worst_axis_1e-16_ohm_m2": 19.9}, "ground_state": {"method": "r²SCAN", "program": "dft", "energy_above_hull_meV_per_atom": 11, "magnetic_order": "antiferromagnetic"}, "notes_on_the_results": {"notes": ["The plasma frequency is 3.74 eV in the ab plane and 3.48 along c, with a root mean square of 3.66. On their own k-mesh, these sums have 0.29 states per eV and atom at the Fermi level.", "The resistivity times λ is 17.4 × 10⁻¹⁶ Ω m² in the ab plane and 19.9 along c, with a harmonic mean of 18.1.", "The remaining notes are on the crystal's structure and ground state.", "In its magnetic order, a distortion strains the crystal by up to 0.4% and shifts atoms by up to 0.03 Å, which is averaged out in the structure that is given."]}, "run_times": {"this_property": ["r²SCAN single point with band energies, 12 runs (16 atoms, 420 k-points, spin-polarised): from 60 s (bands at 104 k-points) to 2.1 min (bands at 401 k-points) on 16 vCPUs (AMD EPYC), summing to 22 min.", "BoltzTraP2, band interpolation and Boltzmann transport, 4 runs (16 atoms): from 4 s (14 bands, 104 irreducible k-points) to 18 s (16 bands, 2,006 irreducible k-points) on 4 vCPUs, summing to 33 s.", "Together these used 6.0 vCPU-hours."]}}